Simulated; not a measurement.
{"formula": "LaMgNi8B2", "space_group": "P6/mmm", "property": "relaxed structure and formation energy", "method": {"name": "r²SCAN", "program": "dft", "known_error": "On alloys and other crystals with few anions or none in our tests, it missed measured formation enthalpies by 0.05 eV per atom and volumes by 1.5% on average. Its competing phases and elements may have used any of our builds. Put on one zero, their energies agreed within 0.13 meV per atom in nine of ten, but about one magnetic run in fifty ended in another state."}, "notes": ["A learned potential took the relaxation's first steps, and DFT finished it. No distortion of lower symmetry was looked for, except any that an order of spins or orbitals brings, so the crystal may be unstable against one.", "The hull is built from a list of measured and predicted phases of these elements, in the same method. Most of those were relaxed by a learned potential and then loosely by DFT, which in a few left the potential's cell as it was.", "In our tests the cohesive energies of 22 transition metals missed by 0.4 eV per atom on average, and a compound carries its elements' errors in proportion.", "The states at the Fermi level are averaged over about 0.1 eV.", "A label such as Ni1 counts that element's sites, in the structure's order.", "Our list of phases has no other structure of this formula, so none was compared."], "structure": {"cell": {"a": 4.951, "c": 6.821}, "sites": [["La", "1a", 0, 0, 0], ["Mg", "1b", 0, 0, 0.5], ["Ni", "2c", "1/3", "2/3", 0], ["Ni", "6i", 0.5, 0, 0.3003], ["B", "2d", "1/3", "2/3", 0.5]], "relaxed_in": "r²SCAN", "before_relaxation": {"source": "a calculated one, made by putting other elements into a structure from the Materials Project or the Crystallography Open Database and relaxing it with the learned potential PET-OMat", "space_group": "P6/mmm", "cell": {"a": 4.983, "c": 6.869}, "sites": [["La", "1a", 0, 0, 0], ["Mg", "1b", 0, 0, 0.5], ["Ni", "2c", "1/3", "2/3", 0], ["Ni", "6i", 0.5, 0, 0.3009], ["B", "2d", "1/3", "2/3", 0.5]]}}, "values": {"formation_energy_eV_per_atom": -0.341, "energy_above_hull_meV_per_atom": 0, "cohesive_energy_eV_per_atom": 4.94, "band_gap_eV": 0.0, "states_at_fermi_level_per_eV_per_atom": 0.27, "unenhanced_sommerfeld_coefficient_mJ_per_K2_per_mol_of_atoms": 0.63, "density_g_per_cm3": 7.5, "volume_Å3_per_atom": 12.07, "magnetic_order": "none", "dimensions_of_bonding": 3, "is_polar": false, "nearest_neighbours_Å": {"Ni–B": 1.97, "Ni–Ni": 2.48, "Mg–Ni": 2.83, "La–Ni": 2.86}, "neighbours": {"La": "18 Ni (6 at 2.86 and 12 at 3.21 Å) and 2 Mg at 3.41 Å", "Mg": "12 Ni at 2.83 Å, 6 B at 2.86 Å and 2 La at 3.41 Å", "Ni1": "9 Ni (6 at 2.50 and 3 at 2.86 Å) and 3 La at 2.86 Å", "Ni2": "2 B at 1.97 Å (93° apart), 7 Ni (4 at 2.48, 2 at 2.50 and 1 at 2.73 Å), 2 Mg at 2.83 Å and 2 La at 3.21 Å", "B": "6 Ni at 1.97 Å and 3 Mg at 2.86 Å [BNi₆ trigonal prism]"}, "lowest_mixture_of_other_formulas": [{"formula": "Mg3Ni7B2", "space_group": "R-3m", "share_of_atoms": 0.333, "formation_energy_eV_per_atom": -0.296, "structure_is_by_analogy": true}, {"formula": "LaNi12B6", "space_group": "Cmc2_1", "share_of_atoms": 0.244, "formation_energy_eV_per_atom": -0.407, "structure_is_from": "the Materials Project"}, {"formula": "LaNi5", "space_group": "P6/mmm", "share_of_atoms": 0.218, "formation_energy_eV_per_atom": -0.235, "structure_is_from": "the Materials Project"}, {"formula": "LaNi4B", "space_group": "Imma", "share_of_atoms": 0.205, "formation_energy_eV_per_atom": -0.383, "structure_is_by_analogy": true}], "energy_above_that_mixture_meV_per_atom": -13}, "notes_on_the_results": {"notes": ["The formation energy is relative to double hcp La, hcp Mg, ferromagnetic fcc Ni and α-rhombohedral B.", "The relaxed crystal is itself among the listed phases, one built by analogy with a form of CaLaNi₈B₂.", "No lower state came from starting with parallel or opposed spins."]}, "run_times": {"relaxation_and_ground_state": ["r²SCAN single point, 10 runs (12 atoms): from 6 s (245 k-points, light settings) to 16 s (800 k-points) on 4 vCPUs (AMD EPYC), summing to 1.7 min.", "r²SCAN single point, 4 runs (24 atoms, spin-polarised, light settings): from 12 s (147 k-points) to 26 s (120 k-points) on 16 vCPUs (AMD EPYC), summing to 73 s.", "r²SCAN relaxation (12 atoms, 384 k-points, 7 steps): 11 s on 16 vCPUs (AMD EPYC).", "r²SCAN single point with band energies (12 atoms, 384 k-points, bands at 146 k-points): 10 s on 16 vCPUs (AMD EPYC).", "Together these used 32 vCPU-minutes."]}}